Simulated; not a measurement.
{"material": "amorphous Sb₃₂As₂₈S₄₀", "family": "infrared chalcogenide glasses", "design": {"base": "As", "second": "S", "second_percent": 40, "third": "Sb", "third_percent": 32, "fourth": null, "fourth_percent": 0}, "nominal_atomic_percent": {"As": 28.0, "S": 40.0, "Sb": 32.0}, "method": "One cell of this glass, which learned potentials quenched from the melt and DFT then relaxed. One cell's values scatter about the glass's. The melts were cooled under a load, which was chosen to bring six trial glasses near their measured densities. So fast a quench leaves more disorder than a real glass has, and the composition may really crystallise or unmix. VASP then calculated the cells in r²SCAN+rVV10 at one k-point, without spin. A learned potential proposes how the ions follow a strain or a field, and directions in which it slides are pinned. That can leave one cell's modulus a fifth too high. The moduli are Voigt's averages, an upper bound. Neighbours are counted within 0.4 Å of the sum of their covalent radii but not across four-membered rings, and their means are over the atoms. The mean bond length averages each kind of bond's median. The formation energy is from the elements' crystals and molecules, with no correction. The electrons' responses are plain r²SCAN's. The spectrum is of independent electrons on a finer mesh, with the empty bands raised by HSE06's shift. Tauc's line is fitted where α is 100,000 to 400,000 per cm. The index is at 1550 nm, from that spectrum alone. The index leaves out the defects' absorption, below the Tauc gap or under 0.25 eV in r²SCAN. A nearly gapless cell's index can be a fifth from the others'.", "check_against_measurements": {"summary": "Against measurements on chalcogenide films and glasses, this method's mean error, and its root-mean-square error in a change, were: density 3% low and 4% (32 cases, and 1 with no value); Young's modulus 14% low and 20% (32 cases); index 7% high and 11% (18 cases); dielectric constant κ 4% high and 24% (8 cases, and 2 with no value); Tauc gap 22% low and 29% (27 cases). Over amorphous materials of all sorts, they were 1% high and 2% for 50 bond lengths, and 1% high and 13% for 53 coordination numbers. Between like materials the Tauc gap did no better than predicting no change. There were too few cases to judge dielectric constant κ. No formation energy or thermal conductivity was compared.", "properties": {"density": {"bar": "met", "least_change_taken_as_resolved": "10%"}, "Young's modulus": {"bar": "missed, with an error in a change of 20%, against a bar of 13% and 44% for predicting no change", "least_change_taken_as_resolved": "22%"}, "refractive index": {"bar": "missed, with an error in a change of 11%, against a bar of 3.5% and 22% for predicting no change", "least_change_taken_as_resolved": "13%"}, "mean bond length": {"bar": "missed, with an error in a change of 2.7% among films, against a bar of 2% and 22% for predicting no change", "least_change_taken_as_resolved": "4%"}, "mean coordination number": {"bar": "missed, with an error in a change of 13% (15% among films), against a bar of 10% and 69% for predicting no change", "least_change_taken_as_resolved": "17%"}}, "failed": {"Tauc gap, between like materials": "an error in a change of 29%, against a bar of 9% and 24% for predicting no change"}}, "atoms_in_the_cell": {"As": 28, "S": 40, "Sb": 32}, "density_g_per_cm3": 4.275, "youngs_modulus_gpa": 19.312, "mean_coordination": 2.64, "mean_bond_length_angstrom": 2.514, "formation_energy_ev_per_atom": -0.058, "bulk_modulus_gpa": 14.232, "shear_modulus_gpa": 7.58, "failures": [], "structure_from_the_learned_potential": {"cubic_cell_side_angstrom": 13.937, "positions_angstrom": {"As": [[2.035, 12.209, 10.134], [4.922, 4.474, 6.608], [13.783, 9.695, 8.447], [8.23, 1.376, 0.865], [4.84, 9.143, 11.478], [13.622, 5.155, 5.256], [9.026, 8.248, 0.373], [3.855, 2.857, 8.105], [11.466, 0.98, 9.967], [9.398, 1.845, 11.082], [9.544, 11.568, 2.145], [10.225, 1.605, 13.417], [13.133, 10.538, 11.926], [11.373, 13.415, 13.603], [12.826, 8.538, 10.46], [6.106, 9.208, 9.315], [4.464, 5.148, 10.475], [5.916, 1.785, 8.84], [1.745, 4.359, 6.412], [9.592, 6.598, 12.555], [6.186, 9.632, 1.795], [2.251, 9.975, 9.134], [7.161, 7.324, 1.666], [4.46, 10.35, 7.762], [7.673, 10.655, 3.473], [4.957, 6.275, 8.356], [2.503, 8.556, 11.129], [13.535, 11.814, 9.755]], "S": [[0.775, 12.104, 6.326], [2.502, 3.667, 0.283], [10.079, 12.712, 8.042], [1.807, 1.3, 4.657], [8.031, 4.475, 4.535], [10.396, 1.934, 5.616], [13.486, 2.064, 0.908], [13.178, 10.207, 3.357], [4.542, 12.482, 3.799], [8.796, 4.551, 13.074], [4.687, 12.411, 8.44], [0.994, 6.523, 9.141], [3.121, 7.126, 0.263], [2.211, 0.052, 1.236], [2.692, 9.495, 4.365], [7.754, 0.055, 4.429], [13.684, 7.413, 5.221], [5.971, 8.05, 5.243], [8.997, 4.406, 7.893], [8.443, 13.773, 11.08], [10.704, 4.005, 2.258], [7.968, 7.272, 11.13], [12.701, 13.748, 3.711], [10.711, 9.323, 10.226], [8.66, 12.064, 0.14], [5.028, 2.246, 4.573], [12.929, 2.091, 11.286], [7.514, 10.849, 6.625], [11.577, 6.843, 7.868], [11.023, 9.566, 6.357], [3.005, 1.203, 11.688], [1.209, 1.055, 8.364], [10.689, 7.914, 1.891], [13.584, 5.697, 1.618], [5.074, 12.548, 13.852], [0.043, 8.686, 0.041], [2.906, 5.444, 3.491], [6.283, 2.421, 12.333], [12.449, 3.568, 8.148], [7.388, 10.902, 10.153]], "Sb": [[13.739, 0.478, 12.968], [3.412, 11.871, 1.639], [3.068, 0.656, 6.714], [1.783, 10.808, 12.454], [13.222, 13.774, 7.44], [10.759, 12.561, 11.119], [6.968, 2.805, 6.07], [0.813, 6.455, 13.466], [8.34, 4.046, 1.596], [6.728, 10.754, 13.306], [0.804, 8.237, 3.176], [10.232, 4.378, 5.701], [1.053, 12.951, 4.033], [11.888, 9.994, 1.288], [8.232, 8.032, 4.083], [5.312, 0.447, 11.095], [6.783, 3.831, 10.343], [5.784, 6.749, 12.225], [2.499, 6.817, 7.257], [7.486, 12.632, 8.353], [10.891, 5.013, 9.335], [9.752, 11.597, 5.911], [3.828, 1.58, 0.02], [11.855, 3.716, 0.084], [12.885, 1.766, 5.221], [0.855, 4.084, 3.079], [5.809, 0.496, 3.028], [4.409, 8.089, 3.404], [4.126, 5.152, 1.355], [9.738, 8.44, 8.117], [0.876, 3.985, 8.939], [9.692, 0.352, 2.94]]}}, "structure_relaxed_by_dft": {"cubic_cell_side_angstrom": 14.139, "positions_angstrom": {"As": [[2.612, 12.368, 10.867], [4.935, 4.332, 6.751], [0.059, 10.438, 8.998], [8.466, 1.141, 0.737], [5.108, 9.051, 11.555], [13.772, 4.963, 5.274], [9.397, 8.22, 0.395], [3.818, 2.748, 8.272], [11.462, 1.319, 9.918], [9.403, 1.793, 11.277], [9.527, 11.45, 2.042], [10.466, 1.503, 13.512], [13.852, 10.943, 12.566], [11.681, 13.542, 13.463], [13.436, 9.049, 11.041], [6.106, 9.343, 9.282], [4.501, 5.067, 10.669], [5.877, 1.607, 9.018], [1.522, 4.228, 6.778], [9.751, 6.461, 12.804], [6.154, 9.697, 1.164], [2.449, 10.252, 9.609], [7.308, 7.506, 1.429], [4.085, 9.499, 7.839], [7.283, 10.883, 3.018], [5.048, 6.11, 8.503], [2.718, 8.488, 11.296], [0.092, 12.433, 10.567]], "S": [[0.459, 12.195, 6.267], [3.023, 4.08, 0.694], [9.394, 13.374, 7.896], [1.982, 1.187, 4.98], [8.21, 4.535, 4.703], [10.646, 2.06, 5.707], [13.94, 2.279, 0.496], [13.412, 10.154, 3.12], [4.572, 13.025, 3.784], [8.794, 4.465, 13.314], [4.583, 11.217, 6.633], [0.964, 7.181, 8.727], [2.969, 7.47, 0.424], [2.175, 0.126, 1.106], [2.211, 9.409, 4.93], [7.924, 0.073, 4.41], [13.504, 7.199, 5.135], [5.941, 7.815, 5.125], [9.064, 4.451, 8.011], [8.678, 13.832, 11.105], [10.929, 3.764, 2.254], [8.136, 7.192, 11.36], [13.057, 0.131, 3.62], [11.21, 9.517, 11.196], [9.059, 11.914, 14.029], [5.243, 2.457, 4.445], [12.996, 2.312, 11.246], [8.058, 10.572, 6.39], [11.395, 7.244, 8.339], [11.553, 10.338, 7.464], [3.06, 1.678, 11.941], [1.102, 0.891, 8.607], [10.892, 7.57, 1.937], [13.915, 5.482, 1.728], [5.422, 12.988, 0.16], [13.806, 8.125, 13.875], [2.632, 5.855, 3.951], [6.433, 2.314, 12.548], [12.506, 4.182, 8.321], [6.489, 11.551, 9.669]], "Sb": [[13.967, 0.619, 12.795], [3.561, 12.268, 1.643], [3.0, 0.447, 7.088], [2.311, 10.599, 12.956], [13.341, 13.868, 7.535], [11.072, 12.978, 10.872], [7.071, 2.811, 6.071], [1.198, 5.894, 13.876], [8.561, 3.776, 1.623], [6.869, 11.218, 13.242], [0.784, 8.147, 3.343], [10.403, 4.508, 5.895], [1.048, 13.192, 4.083], [12.253, 9.498, 1.083], [8.031, 8.418, 3.946], [5.176, 0.486, 11.374], [6.787, 3.675, 10.495], [5.908, 6.638, 12.395], [2.739, 6.622, 7.062], [6.871, 12.492, 7.413], [10.725, 5.267, 9.614], [10.143, 11.897, 6.176], [3.812, 1.861, 0.147], [12.006, 3.721, 0.026], [13.114, 1.791, 5.463], [1.174, 4.018, 3.162], [6.025, 0.663, 2.975], [4.359, 9.186, 3.747], [4.325, 6.558, 2.322], [10.045, 9.165, 9.01], [0.601, 4.765, 9.218], [9.801, 14.127, 2.808]]}}, "run_times": ["melt and quench on a learned NEP in LAMMPS, and an anneal on PET-MAD-S 1.6, 6 runs (100 atoms): 890 to 1,351 s each on 4 vCPUs (AMD EPYC).", "r²SCAN+rVV10 relaxation in VASP, 6 runs (100 atoms): 301 to 1,568 s each on 16 vCPUs (AMD EPYC).", "r²SCAN response to a field in VASP, 3 runs (100 atoms): 1,435 to 3,925 s each on 16 vCPUs (AMD EPYC).", "r²SCAN+rVV10 force constants in VASP, 3 runs (100 atoms): 399 to 472 s each on 16 vCPUs (AMD EPYC, Intel Xeon).", "r²SCAN+rVV10 elastic constants in VASP, 6 runs (100 atoms): 712 to 1,285 s each on 16 vCPUs (AMD EPYC, Intel Xeon).", "HSE06 levels in VASP, 4 runs (100 atoms): 136 to 244 s each on 16 vCPUs (AMD EPYC).", "r²SCAN optical spectrum in VASP, 4 runs (100 atoms): 357 to 744 s each on 16 vCPUs (AMD EPYC).", "r²SCAN response to a field in VASP, with no result: 8,229 s on 16 vCPUs (AMD EPYC)."]}